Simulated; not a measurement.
{"formula": "NaFe2Cl8", "space_group": "C2/m", "property": "Bader charges", "method": {"name": "r²SCAN+U+rVV10 (U = 2.5 eV on Fe), with Bader's analysis of the density", "program": "our DFT code", "known_error": "In our tests on over 100 crystals, our DFT code's and VASP's mean charges of an element differed by 0.01 e in the median, and by about 0.3 e at most, in perchlorates, where our DFT code's match a calculation with all the electrons."}, "notes": ["Sites are numbered by element in the order of the structure's list, and are given only where an element's atoms differ by 0.05 e or more.", "A Bader charge is not an oxidation state: in a salt it's usually smaller, and in an alloy it also counts how the atoms share the space.", "Our own script averages the atoms' charges, and gives any maximum of the density on a bond between two like atoms of a non-metal or metalloid to those atoms.", "The remaining notes are on the crystal's structure and ground state.", "In our tests on five chlorides and bromides, the gap in r²SCAN with a U was up to 1.5 eV too narrow.", "r²SCAN+U+rVV10 can choose the wrong magnetic order, or give one to a crystal that really has none."], "caution": "The crystal's structure or ground state is in some doubt; see the notes after the results.", "values": {"mean_charges_e": {"Na": 0.88, "Fe": 1.59, "Cl": -0.51}, "charges_of_unlike_sites_e": {"Cl1": -0.56, "Cl2": -0.3, "Cl3": -0.58}, "mean_basin_volumes_Å3": {"Na": 9.2, "Fe": 11.2, "Cl": 34.0}}, "structure": {"cell": {"a": 10.475, "b": 9.914, "c": 6.125, "beta": 100.83}, "sites": [["Na", "2a", 0, 0, 0], ["Fe", "4i", 0.227, 0, 0.659], ["Cl", "4i", 0.2305, 0, 0.3042], ["Cl", "4i", 0.4414, 0, 0.7938], ["Cl", "8j", 0.1283, 0.177, 0.762]], "relaxed_in": "r²SCAN+U+rVV10 (U = 2.5 eV on Fe)", "starting_structure": "a calculated one from the Alexandria database"}, "ground_state": {"method": "r²SCAN+U+rVV10", "program": "our DFT code", "energy_above_hull_meV_per_atom": 111, "magnetic_order": "antiferromagnetic"}, "notes_on_the_results": {"notes": ["The basins leave out 3% of the cell, where the density is under 0.001 electrons per bohr³.", "The remaining notes are on the crystal's structure and ground state.", "The crystal's relaxation moved far from the starting structure."]}, "run_times": {"this_property": ["Our DFT code, r²SCAN+U+rVV10 single point with Bader charges (22 atoms, 72 k-points, spin-polarised): 62 s on 16 vCPUs (Intel Xeon)."]}}